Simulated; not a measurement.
{"material": "Cmcm ZrSi(010) on Cmce CoGe₂(111)", "family": "joints between two conductors", "design": {"substrate": "CoGe2", "film": "ZrSi", "fit": 1}, "method": "One abrupt interface between two stoichiometric slabs in vacuum, at 0 K, with the film strained to the substrate. Each crystal was relaxed beforehand in r²SCAN+rVV10 in VASP. The learned potential PET-MAD ranked its faces and endings, and with D3 chose the arrangement, and but for a ferromagnet set the film's thinning and inner displacements and each slab's far face, which DFT holds as they are. r²SCAN+rVV10 in our DFT code (PAW, 480 eV, dipole correction) relaxed up to 6 Å on each side of the interface, and the same atoms of each slab alone, for up to three pairs of endings. The values are those of the pair with the highest work of separation less what its two cuts cost in the potential.", "check_against_measurements": {"summary": "The works were compared with published values for 30 pairs. The 6 pairs of solid elements, whose values rest on estimated surface energies, were 0.27 J/m² off (root mean square), but the 24 of a metal on a carbide, nitride or boride, mostly measured as liquid drops and then raised by 28% (the median by which the solid metals' calculated surface energies exceed their liquids' measured surface tensions), were 1.3 J/m² too high on average, and their differences hardly beat predicting none (1.15 against 1.26 J/m²). The work functions of 41 faces, nearly all of elements, were 0.31 eV off, and 0.11 eV too low on average. Works between other compounds, and the distance, are unchecked. About a fifth of the library was added after this comparison: most of its magnets, ordered alloys and semimetals, every crystal of over 24 atoms, and those with Pr, Nd or a noble gas.", "properties": {"work of separation": {"bar": "missed, with an error in a change of 1.18 J/m², against a bar of 0.45 and 1.44 for predicting no change", "least_change_taken_as_resolved": "1.45 J/m²"}, "contact potential": {"bar": "missed, with an error in a change of 0.41 eV, against a bar of 0.30 and 0.82 for predicting no change", "least_change_taken_as_resolved": "0.45 eV"}}}, "known_limit": "Where a line on other endings gives only their values, their warnings weren't printed. Such an ending may have a field, charge in its bands, next to no gap or rearranged atoms, as about half of those in a test of junctions did.", "warnings": ["Nothing tests whether the two crystals would react, or whether this interface could be grown. Other faces, endings or oxygen contents can give very different values."], "substrate": {"formula": "CoGe2", "space_group": "Cmce", "lattice_lengths_A": [10.748, 5.582, 5.584], "face": "(111)", "cells_in_the_ending": 1, "outer_planes_before_relaxing": "Ge₃, Co₂ at 0.5 Å, Co₂Ge at 1.4 Å, Ge₂ at 1.9 Å", "bare_work_function_eV": 4.69}, "film": {"formula": "ZrSi", "space_group": "Cmcm", "lattice_lengths_A": [3.763, 9.933, 3.751], "face": "(010)", "cells_in_the_ending": 1, "outer_planes_before_relaxing": "Si, Zr at 0.7 Å, Zr at 2.7 Å", "bare_work_function_eV": 4.57}, "fit": "6 cells of ZrSi(010) on 2 of CoGe₂(111), with [100] along [01-1], in 90.4 Å² and 168 atoms; the film is strained by +4.9% and +1.8% in the plane and −1.3% along its normal", "values": {"work_of_separation_J_per_m2": 2.82, "shortest_distance_across_A": 2.33, "contact_potential_eV": -0.12}, "standard_errors": {}, "definitions": {"work_of_separation_J_per_m2": "The energy to part the interface into two relaxed slabs, with the film still strained.", "shortest_distance_across_A": "The shortest distance between an atom of the substrate and one of the film.", "contact_potential_eV": "The film's work function less the substrate's, on the bare faces that join."}, "search": ["the learned potential PET-MAD, with D3's dispersion, relaxed 30 placings of 3 pairs of endings, and has a work of separation of 2.97 J/m² for this one", "CoGe₂ ends, before relaxing and in one cell of its face, in Ge₃, Co₂ at 0.5 Å, Co₂Ge at 1.4 Å, Ge₂ at 1.9 Å", "ZrSi ends, before relaxing and in one cell of its face, in Si, Zr at 0.7 Å, Zr at 2.7 Å"], "other_endings": ["in the same DFT with CoGe₂ ending in Ge, Ge₃ at 1.0 Å, Co₂ at 1.4 Å, Co₂Ge at 2.4 Å, which ranks 0.44 J/m² behind: contact potential −0.41 eV and work of separation 2.37 J/m²", "in the same DFT with CoGe₂ ending in Ge₂, Ge₃ at 1.0 Å, Co₂ at 1.4 Å, Co₂Ge at 2.4 Å, which ranks 0.61 J/m² behind: contact potential −0.42 eV and work of separation 2.21 J/m²"], "bonding": "shortest distance across 2.33 Å (Si–Co, the film's atom first); contacts within 1.17 times their covalent radii and 0.7 Å of both atoms' shortest: Si–Co 11.1 per nm² at 2.33–2.70 Å, Si–Ge 12.2 per nm² at 2.40–2.64 Å, Zr–Ge 12.2 per nm² at 2.74–3.00 Å, Zr–Co 8.8 per nm² at 2.80–3.27 Å", "structure": {"cell_A": [[-2.573, 7.465, 0.0], [-12.111, 0.0, 0.0], [0.0, 0.0, 43.2]], "symbols": "Ge Ge Ge Ge Ge Co Co Co Co Ge Ge Ge Ge Ge Ge Ge Ge Co Co Co Co Ge Ge Ge Ge Ge Ge Ge Ge Co Co Co Co Ge Ge Ge Ge Ge Ge Ge Ge Co Co Co Co Ge Ge Ge Ge Ge Ge Ge Ge Co Co Co Co Ge Ge Ge Ge Ge Ge Ge Ge Co Co Co Co Ge Ge Ge Ge Ge Ge Ge Ge Co Co Co Co Ge Ge Ge Ge Ge Ge Ge Ge Co Co Co Co Ge Ge Ge Si Zr Zr Si Si Zr Zr Si Si Zr Zr Si Si Zr Zr Si Si Zr Zr Si Si Zr Zr Si Si Zr Zr Si Si Zr Zr Si Si Zr Zr Si Si Zr Zr Si Si Zr Zr Si Si Zr Zr Si Si Zr Zr Si Si Zr Zr Si Si Zr Zr Si Si Zr Zr Si Si Zr Zr Si Si Zr Zr Si", "substrate_atoms": 96, "positions_from_the_learned_potential_A": [[-2.62, 4.68, 7.51], [-1.74, 2.16, 7.5], [-6.61, 6.05, 8.3], [-5.29, 2.38, 8.3], [-4.02, 6.96, 8.86], [-3.35, 0.92, 8.82], [-4.63, 4.69, 8.85], [-1.1, 1.69, 9.85], [-2.4, 5.45, 9.86], [-3.07, 3.12, 9.88], [-5.21, 0.28, 10.2], [-6.51, 4.02, 10.22], [-2.66, 0.43, 11.16], [-4.41, 5.5, 11.18], [-6.5, 1.93, 12.11], [-7.8, 5.67, 12.13], [-3.89, 2.83, 12.3], [-5.89, 4.22, 12.59], [-4.6, 0.5, 12.59], [-3.65, 5.01, 13.44], [-2.36, 1.28, 13.44], [-5.65, 6.41, 13.69], [-1.74, 3.57, 13.93], [-3.03, 7.32, 13.94], [-5.18, 3.72, 14.86], [-4.36, 1.35, 14.86], [-3.02, 5.22, 15.78], [-1.75, 1.49, 15.79], [-6.46, 6.12, 16.04], [-5.9, 0.06, 16.27], [-7.2, 3.78, 16.27], [-3.66, 0.83, 17.14], [-4.95, 4.56, 17.11], [-5.66, 2.23, 17.46], [-4.3, 6.86, 17.58], [-3.04, 3.14, 17.59], [-7.71, 7.03, 18.57], [-6.93, 4.65, 18.56], [-3.01, 1.04, 19.41], [-4.41, 4.77, 19.38], [-6.49, 1.94, 19.87], [-2.42, 3.38, 19.92], [-3.68, 7.06, 19.92], [-6.26, 4.12, 21.07], [-5.0, 0.36, 21.09], [-2.45, 5.42, 21.04], [-4.22, 2.68, 21.15], [-5.53, 6.49, 21.16], [-8.68, 4.68, 7.51], [-7.8, 2.16, 7.5], [-12.67, 6.05, 8.3], [-11.34, 2.38, 8.3], [-10.07, 6.96, 8.86], [-9.41, 0.92, 8.82], [-10.69, 4.69, 8.85], [-7.16, 1.69, 9.85], [-8.46, 5.45, 9.86], [-9.12, 3.12, 9.88], [-11.27, 0.28, 10.2], [-12.56, 4.02, 10.22], [-8.72, 0.43, 11.16], [-10.46, 5.5, 11.18], [-12.55, 1.93, 12.11], [-13.85, 5.67, 12.13], [-9.94, 2.83, 12.3], [-11.95, 4.22, 12.59], [-10.66, 0.5, 12.59], [-9.71, 5.01, 13.44], [-8.42, 1.28, 13.44], [-11.7, 6.41, 13.69], [-7.79, 3.57, 13.93], [-9.09, 7.32, 13.94], [-11.23, 3.72, 14.86], [-10.42, 1.35, 14.86], [-9.08, 5.22, 15.78], [-7.8, 1.49, 15.79], [-12.52, 6.12, 16.04], [-11.96, 0.05, 16.27], [-13.25, 3.78, 16.27], [-9.73, 0.83, 17.15], [-11.01, 4.55, 17.13], [-11.74, 2.22, 17.49], [-10.36, 6.86, 17.56], [-9.11, 3.13, 17.57], [-13.78, 7.02, 18.62], [-13.0, 4.65, 18.61], [-9.05, 1.05, 19.4], [-10.43, 4.77, 19.4], [-12.62, 1.92, 19.95], [-8.44, 3.37, 19.86], [-9.72, 7.08, 19.86], [-12.26, 4.13, 21.07], [-11.0, 0.39, 21.09], [-8.34, 5.48, 20.98], [-10.21, 2.71, 21.16], [-11.54, 6.5, 21.15], [-2.24, 3.41, 35.7], [-4.69, 4.65, 35.24], [-2.24, 3.41, 33.03], [-4.69, 4.66, 32.49], [-2.88, 5.28, 30.92], [-4.04, 2.79, 30.29], [-2.88, 5.28, 28.19], [-4.04, 2.79, 27.56], [-2.23, 3.41, 25.98], [-4.69, 4.65, 25.44], [-2.25, 3.43, 23.17], [-4.77, 4.63, 22.81], [-3.53, 7.14, 35.7], [-3.4, 0.92, 35.24], [-3.52, 7.14, 33.03], [-3.4, 0.92, 32.49], [-1.59, 1.54, 30.92], [-5.33, 6.52, 30.29], [-1.59, 1.54, 28.19], [-5.33, 6.52, 27.56], [-3.52, 7.15, 25.98], [-3.41, 0.92, 25.45], [-3.52, 7.12, 23.17], [-3.45, 0.9, 22.81], [-7.14, 5.9, 35.7], [-9.58, 7.14, 35.24], [-7.13, 5.9, 33.03], [-9.58, 7.15, 32.49], [-5.2, 0.3, 30.92], [-8.94, 5.28, 30.29], [-5.2, 0.3, 28.19], [-8.94, 5.28, 27.56], [-7.13, 5.9, 26.06], [-9.58, 7.14, 25.38], [-7.15, 5.9, 23.4], [-9.5, 7.24, 22.55], [-5.85, 2.16, 35.7], [-8.3, 3.41, 35.24], [-5.85, 2.17, 33.03], [-8.29, 3.41, 32.49], [-6.49, 4.03, 30.92], [-7.65, 1.54, 30.29], [-6.49, 4.03, 28.19], [-7.65, 1.54, 27.56], [-5.85, 2.17, 26.04], [-8.29, 3.41, 25.38], [-5.86, 2.15, 23.35], [-8.14, 3.39, 22.55], [-10.74, 4.65, 35.7], [-13.19, 5.9, 35.24], [-10.74, 4.65, 33.03], [-13.19, 5.9, 32.49], [-11.38, 6.52, 30.92], [-12.54, 4.03, 30.29], [-11.38, 6.52, 28.19], [-12.54, 4.03, 27.56], [-10.73, 4.66, 26.03], [-13.18, 5.9, 25.45], [-10.68, 4.64, 23.33], [-13.11, 5.92, 22.87], [-9.46, 0.92, 35.7], [-11.9, 2.16, 35.24], [-9.45, 0.92, 33.03], [-11.9, 2.17, 32.49], [-10.1, 2.79, 30.92], [-11.26, 0.3, 30.29], [-10.1, 2.79, 28.19], [-11.26, 0.3, 27.56], [-9.45, 0.93, 26.03], [-11.88, 2.17, 25.39], [-9.44, 0.96, 23.35], [-12.0, 2.14, 22.68]], "relaxed_positions_A": [[-2.62, 4.68, 7.51], [-1.74, 2.16, 7.5], [-6.61, 6.05, 8.3], [-5.29, 2.38, 8.3], [-4.02, 6.96, 8.86], [-3.35, 0.92, 8.82], [-4.63, 4.69, 8.85], [-1.1, 1.69, 9.85], [-2.4, 5.45, 9.86], [-3.07, 3.12, 9.88], [-5.21, 0.28, 10.2], [-6.51, 4.02, 10.22], [-2.66, 0.43, 11.16], [-4.41, 5.5, 11.18], [-6.5, 1.93, 12.11], [-7.8, 5.67, 12.13], [-3.89, 2.83, 12.3], [-5.89, 4.22, 12.59], [-4.6, 0.5, 12.59], [-3.65, 5.01, 13.44], [-2.36, 1.28, 13.44], [-5.65, 6.41, 13.69], [-1.74, 3.57, 13.93], [-3.03, 7.32, 13.94], [-5.18, 3.72, 14.86], [-4.36, 1.35, 14.86], [-3.02, 5.22, 15.78], [-1.75, 1.49, 15.79], [-6.46, 6.12, 16.04], [-5.88, 0.07, 16.3], [-7.17, 3.79, 16.3], [-3.66, 0.83, 17.16], [-4.96, 4.55, 17.13], [-5.65, 2.23, 17.47], [-4.28, 6.86, 17.59], [-3.02, 3.15, 17.6], [-7.71, 7.03, 18.59], [-6.93, 4.65, 18.57], [-2.99, 1.05, 19.41], [-4.39, 4.77, 19.37], [-6.46, 1.94, 19.9], [-2.41, 3.38, 19.95], [-3.65, 7.06, 19.95], [-6.24, 4.14, 21.11], [-4.99, 0.36, 21.14], [-2.45, 5.42, 21.08], [-4.2, 2.69, 21.18], [-5.5, 6.51, 21.2], [-8.68, 4.68, 7.51], [-7.8, 2.16, 7.5], [-12.67, 6.05, 8.3], [-11.34, 2.38, 8.3], [-10.07, 6.96, 8.86], [-9.41, 0.92, 8.82], [-10.69, 4.69, 8.85], [-7.16, 1.69, 9.85], [-8.46, 5.45, 9.86], [-9.12, 3.12, 9.88], [-11.27, 0.28, 10.2], [-12.56, 4.02, 10.22], [-8.72, 0.43, 11.16], [-10.46, 5.5, 11.18], [-12.55, 1.93, 12.11], [-13.85, 5.67, 12.13], [-9.94, 2.83, 12.3], [-11.95, 4.22, 12.59], [-10.66, 0.5, 12.59], [-9.71, 5.01, 13.44], [-8.42, 1.28, 13.44], [-11.7, 6.41, 13.69], [-7.79, 3.57, 13.93], [-9.09, 7.32, 13.94], [-11.23, 3.72, 14.86], [-10.42, 1.35, 14.86], [-9.08, 5.22, 15.78], [-7.8, 1.49, 15.79], [-12.52, 6.12, 16.04], [-11.94, 0.06, 16.29], [-13.23, 3.79, 16.29], [-9.73, 0.83, 17.18], [-11.02, 4.55, 17.17], [-11.73, 2.22, 17.48], [-10.35, 6.86, 17.59], [-9.08, 3.14, 17.59], [-13.78, 7.01, 18.63], [-13.0, 4.65, 18.61], [-9.04, 1.05, 19.42], [-10.41, 4.77, 19.42], [-12.59, 1.92, 19.92], [-8.4, 3.37, 19.97], [-9.69, 7.09, 19.97], [-12.26, 4.12, 21.09], [-10.99, 0.39, 21.1], [-8.28, 5.49, 20.98], [-10.23, 2.71, 21.18], [-11.56, 6.48, 21.17], [-2.24, 3.41, 35.77], [-4.69, 4.65, 35.31], [-2.24, 3.41, 33.1], [-4.69, 4.66, 32.56], [-2.88, 5.28, 30.99], [-4.05, 2.79, 30.36], [-2.88, 5.27, 28.26], [-4.04, 2.79, 27.63], [-2.23, 3.4, 26.03], [-4.7, 4.64, 25.5], [-2.28, 3.43, 23.21], [-4.78, 4.63, 22.85], [-3.53, 7.14, 35.77], [-3.4, 0.92, 35.31], [-3.53, 7.14, 33.1], [-3.4, 0.92, 32.56], [-1.6, 1.54, 30.99], [-5.33, 6.52, 30.36], [-1.6, 1.54, 28.26], [-5.33, 6.52, 27.63], [-3.53, 7.15, 26.03], [-3.43, 0.92, 25.51], [-3.53, 7.11, 23.22], [-3.45, 0.9, 22.86], [-7.14, 5.89, 35.77], [-9.59, 7.14, 35.31], [-7.14, 5.9, 33.1], [-9.58, 7.14, 32.56], [-5.21, 0.3, 30.99], [-8.94, 5.28, 30.36], [-5.21, 0.3, 28.26], [-8.94, 5.28, 27.63], [-7.15, 5.89, 26.12], [-9.58, 7.14, 25.43], [-7.16, 5.9, 23.44], [-9.51, 7.24, 22.53], [-5.85, 2.16, 35.77], [-8.3, 3.41, 35.31], [-5.85, 2.16, 33.1], [-8.3, 3.41, 32.56], [-6.49, 4.03, 30.99], [-7.65, 1.54, 30.36], [-6.49, 4.03, 28.26], [-7.65, 1.54, 27.63], [-5.86, 2.16, 26.1], [-8.29, 3.41, 25.42], [-5.87, 2.15, 23.39], [-8.15, 3.39, 22.53], [-10.75, 4.65, 35.77], [-13.19, 5.89, 35.31], [-10.74, 4.65, 33.1], [-13.19, 5.9, 32.56], [-11.39, 6.52, 30.99], [-12.55, 4.03, 30.36], [-11.39, 6.52, 28.26], [-12.55, 4.03, 27.63], [-10.74, 4.65, 26.08], [-13.17, 5.9, 25.51], [-10.69, 4.62, 23.36], [-13.1, 5.92, 22.92], [-9.46, 0.92, 35.77], [-11.91, 2.16, 35.31], [-9.46, 0.92, 33.1], [-11.91, 2.17, 32.56], [-10.1, 2.79, 30.99], [-11.26, 0.3, 30.36], [-10.1, 2.79, 28.26], [-11.26, 0.3, 27.63], [-9.45, 0.93, 26.08], [-11.88, 2.17, 25.44], [-9.47, 0.97, 23.37], [-12.02, 2.13, 22.69]], "largest_force_eV_per_A": 0.027}, "run_times": ["structure search with the learned potential PET-MAD and D3 (168 atoms): 300 s on 16 vCPUs (AMD EPYC).", "r²SCAN+rVV10 relaxation of a slab in our DFT code, 7 runs (72 to 168 atoms): 24 to 517 s each on 16 vCPUs (AMD EPYC, Intel Xeon).", "r²SCAN+rVV10 single point of a slab in our DFT code, 3 runs (168 atoms): 245 to 308 s each on 60 vCPUs (AMD EPYC).", "r²SCAN+rVV10 single point of a slab in our DFT code, 4 runs (72 to 96 atoms): 25 to 181 s each on 16 vCPUs (AMD EPYC)."]}